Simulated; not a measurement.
{"formula": "SmCuO2", "space_group": "R-3m", "property": "Seebeck coefficient against doping and temperature", "of": {"carriers": "holes"}, "method": {"name": "Boltzmann equation at a constant relaxation time, on r²SCAN's bands with spin–orbit coupling", "program": "VASP 6.6.1 and BoltzTraP2 26.3.1", "known_error": "In our only tests with gaps over 1 eV in r²SCAN, on three oxides and TiCoSb, whose gaps reach 2.2 eV, it fell short of all 14 measured coefficients, typically by a third."}, "notes": ["The bands are VASP's, with its own PAW files, since our DFT code can't give spin–orbit coupling with the PAW files that we made to hold 4f in the core. So their gap without the coupling can differ from the ground state's.", "BoltzTraP2 interpolated the bands from 182 k-points that symmetry leaves distinct, and misses further points near the edges by about 1 meV.", "Each mass is that of one parabolic band with as many holes and the same conductivity or Seebeck coefficient.", "The values without an axis are for grains of all orientations side by side.", "While one sign of carrier conducts, the coefficient depends on how the relaxation time changes with energy, and not on its length. The second set of values has scattering in proportion to the density of states, which in doped crystals missed measurements by more, nearly always falling short, and sometimes had the wrong sign.", "Doping only moves the Fermi level in the static crystal's bands, which is crude at 10²¹ per cm³. Phonon drag and polarons are left out, and whether the crystal can be so doped or so heated isn't calculated.", "The remaining notes are on the crystal's structure and ground state.", "Sm is calculated as trivalent, with its 4f electrons held in the core, so their moment and levels are left out. Its PAW file is pslibrary's, regenerated with an added f projector that was set by agreement with VASP.", "r²SCAN binds monovalent Cu in oxides too weakly against divalent Cu and the metal, by about 0.1 eV for each Cu atom in our test against measurement. So it makes Cu₂O unstable against CuO and Cu, though the real one is stable. Sm's empty 4f level may really lie below the conduction band, and narrow the gap.", "r²SCAN puts Cu's and Ag's filled d levels too high, so such a compound's gap is typically 0.8 to 1.5 eV too narrow, and can close."], "caution": "Some of these results are doubtful; see the notes after them.", "values": {"net_doping_per_cm3": [1e+18, 1e+19, 1e+20, 1e+21], "seebeck_coefficient_microvolt_per_K": {"300 K": [736, 539, 352, 199], "600 K": [876, 678, 480, 288], "900 K": [923, 724, 526, 330]}, "seebeck_coefficient_with_scattering_by_density_of_states_microvolt_per_K": {"300 K": [567, 370, 181, 41], "600 K": [731, 533, 337, 159], "900 K": [822, 624, 427, 238]}, "seebeck_coefficient_by_axis_microvolt_per_K": {"a": {"300 K": [775, 578, 388, 219], "600 K": [882, 684, 486, 290], "900 K": [920, 722, 524, 326]}, "c": {"300 K": [700, 503, 316, 172], "600 K": [867, 669, 472, 285], "900 K": [927, 728, 530, 335]}}, "conductivity_over_relaxation_time_1e18_per_ohm_m_s": {"300 K": [0.011, 0.11, 1.0, 8.7], "600 K": [0.0071, 0.071, 0.71, 6.8], "900 K": [0.0059, 0.059, 0.58, 5.7]}, "conductivity_over_relaxation_time_by_axis_1e18_per_ohm_m_s": {"a": {"300 K": [0.0077, 0.077, 0.77, 7.5], "600 K": [0.0062, 0.062, 0.62, 6.0], "900 K": [0.0051, 0.051, 0.51, 5.0]}, "c": {"300 K": [0.016, 0.16, 1.5, 11], "600 K": [0.009, 0.09, 0.89, 8.4], "900 K": [0.0074, 0.073, 0.73, 7.2]}}, "fermi_level_below_the_valence_band_top_eV": {"300 K": [-0.13, -0.07, -0.01, 0.06], "600 K": [-0.37, -0.25, -0.13, -0.01], "900 K": [-0.63, -0.45, -0.27, -0.09]}, "conductivity_mass_in_electron_masses": {"300 K": [2.7, 2.7, 2.8, 3.2], "600 K": [4.0, 4.0, 4.0, 4.1], "900 K": [4.8, 4.8, 4.8, 4.9]}, "seebeck_mass_in_electron_masses": {"300 K": [6.6, 6.6, 7.1, 9.5], "600 K": [9.7, 9.7, 9.7, 10], "900 K": [9.3, 9.3, 9.3, 9.3]}, "highest_power_factor_over_relaxation_time_1e10_W_per_m_K2_s": {"300 K": 35, "600 K": 56, "900 K": 62}, "doping_at_that_power_factor_per_cm3": {"300 K": 1e+21, "600 K": 1e+21, "900 K": 1e+21}, "seebeck_coefficient_at_that_power_factor_microvolt_per_K": {"300 K": 199, "600 K": 288, "900 K": 330}, "gap_of_these_bands_eV": 2.72}, "structure": {"cell": {"a": 3.664, "c": 17.006}, "sites": [["Sm", "3a", 0, 0, 0], ["Cu", "3b", 0, 0, 0.5], ["O", "6c", 0, 0, 0.3941]], "relaxed_in": "r²SCAN", "starting_structure": "a measured one from the Crystallography Open Database"}, "ground_state": {"method": "r²SCAN", "program": "our DFT code", "energy_above_hull_meV_per_atom": 35, "magnetic_order_without_4f_moments": "none"}, "notes_on_the_results": {"notes": ["The bands have a gap of 2.72 eV, against a gap of 2.79 eV without spin–orbit coupling. The 4f electrons of Sm are held in the core. That leaves out their moments, which would scatter the carriers, and their levels, which may lie in the gap and trap them.", "Within 0.3 eV of their top, the valence bands have maxima at the zone-boundary point k = (0, 0, 1.5) (one valley), at the zone-boundary point k = (0.5, 0, 0.5) (3 valleys, 0.07 eV lower), at the zone-boundary point k = (0, 0, 1.5) (one valley, 0.12 eV lower) and at the zone-boundary point k = (0.5, 0, 0.5) (3 valleys, 0.15 eV lower). Here k is in the reciprocal axes of the conventional cell. Valleys with a barrier of under 15 meV between them count as one.", "The highest power factor is sought among the dopings of 10¹⁷ to 10²¹ per cm³ that give the coefficient the carriers' own sign, and leave the Fermi level within 0.5 eV of the gap. At 300, 600 and 900 K it is still rising at one of those limits."]}, "run_times": {"this_property": ["VASP, r²SCAN single point, 2 runs (4 atoms): 20 s (108 k-points, light settings) and 31 s (320 k-points) on 4 vCPUs (AMD EPYC).", "VASP, r²SCAN single point with band energies (4 atoms, 196 k-points, bands at 108 k-points): 67 s on 4 vCPUs (AMD EPYC).", "VASP, r²SCAN+SOC single point with band energies, 3 runs (4 atoms, 196 k-points): from 87 s (bands at 26 k-points) to 2.7 min (bands at 112 k-points) on 16 vCPUs (AMD EPYC), summing to 6.7 min.", "BoltzTraP2, band interpolation and Boltzmann transport (4 atoms, 5 bands, 182 irreducible k-points): 10 s on 4 vCPUs (Intel Xeon).", "BoltzTraP2, band interpolation and search for valleys (4 atoms, 5 bands, 182 irreducible k-points): 5 s on 4 vCPUs (Intel Xeon).", "Together these used 1.9 vCPU-hours."]}}